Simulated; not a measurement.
{"series": "A radical breaks one of a surface atom's bonds (the etchant: F; the surface: Si₀.₅Ge₀.₅(100)-(2×1), with one F on each dimer atom; the site: 2; the atom's end groups at first: F; the atom that the radical attacks: the reacting one; the kind of bond: one to the solid; the earlier steps' gas: F₂)", "what_changes": "the number of earlier steps on that atom, and where an atom has unlike bonds the one that breaks", "about": "These values are gathered from the members' own records, and the series may have further members that aren't given here. A pair of members is compared in the methods that have both. The methods disagree on it if two put it in opposite orders, each by more than any stated margin, and it's otherwise too close to tell if one is within that margin. Signs are counted likewise. A percentage is null where the mean size is within the margin. Agreement between methods doesn't show that they're right.", "quantities": [{"quantity": "the largest rise on the whole way from the reactants to the products, any desorption included, in eV", "methods_and_checks": [{"for": ["0, (*Ge)(*GeF)(*Si)SiF, bond to *Ge (a back bond)", "0, (*Ge)(*GeF)(*Si)SiF, bond to *GeF (a dimer bond)", "1, (*Ge)(*Si)SiF₂, bond to *Ge (a back bond)", "1, (*Ge)(*Si)SiF₂, bond to *Si (a back bond)"], "about": "Plane-wave PAW DFT on slabs in the DFT code, with no zero-point terms. A learned potential proposed the structures, r²SCAN+rVV10 converged them, and any other method is a single point on those. For five abstractions of H from silanes and germane by H or Br atoms in the gas, whose measured activation energies are 0.03 to 0.22 eV, r²SCAN+rVV10 and HSE06-D3(BJ) gave no barrier, and CCSD(T) on r²SCAN+rVV10's paths was 67% too low, so all missed our mark. The highest step of one atom's removal didn't predict the measured activation energies of eight whole etches of Si and SiO₂, and missed our mark. Three of those, all by halogens or their atoms, had a stage for which no path to a stable product was found, and the other five were off by 0.8 eV on average (about 80%). RPBE has no dispersion term, so can put a state that dispersion binds, as it does a large adsorbed molecule, far too high. The methods' agreement is therefore also counted without it. A value “on a cluster” is a hybrid's on the slab, corrected to the named method on a cluster that is cut from it, and so isn't independent of that hybrid's."}, {"for": ["0, (*Ge)(*GeF)(*Si)SiF, bond to *Si (a back bond)", "2, (*Si)SiF₃, bond to *Si (a back bond)"], "about": "Plane-wave PAW DFT on slabs in the DFT code, with no zero-point terms. A learned potential proposed the structures, r²SCAN+rVV10 converged them, and any other method is a single point on those. For five abstractions of H from silanes and germane by H or Br atoms in the gas, whose measured activation energies are 0.03 to 0.22 eV, r²SCAN+rVV10 and HSE06-D3(BJ) gave no barrier, and CCSD(T) on r²SCAN+rVV10's paths was 67% too low, so all missed our mark. The highest step of one atom's removal didn't predict the measured activation energies of eight whole etches of Si and SiO₂, and missed our mark. Three of those, all by halogens or their atoms, had a stage for which no path to a stable product was found, and the other five were off by 0.8 eV on average (about 80%). RPBE has no dispersion term, so can put a state that dispersion binds, as it does a large adsorbed molecule, far too high. The methods' agreement is therefore also counted without it."}], "members": [{"member": "0, (*Ge)(*GeF)(*Si)SiF, bond to *Ge (a back bond)", "note": "Its radical was led past another atom, on which a free one would probably rest."}, {"member": "0, (*Ge)(*GeF)(*Si)SiF, bond to *GeF (a dimer bond)", "note": "No saddle was found. Its own record lists a doubt. Its path was found by leading the etchant in along one line, and a free one may react elsewhere first.", "r²SCAN+rVV10": 0.0}, {"member": "0, (*Ge)(*GeF)(*Si)SiF, bond to *Si (a back bond)", "note": "The etchant first binds elsewhere (Ge52–F81), so the path starts from there. One of its states has partly filled levels, and so no true spin state."}, {"member": "1, (*Ge)(*Si)SiF₂, bond to *Ge (a back bond)", "note": "No saddle was found. Its own record lists a doubt. A search for the etchant's first reaction there has a record of its own. Its path was found by leading the etchant in along one line, and a free one may react elsewhere first.", "r²SCAN+rVV10": 0.0}, {"member": "1, (*Ge)(*Si)SiF₂, bond to *Si (a back bond)", "note": "No saddle was found. Its own record lists a doubt.", "r²SCAN+rVV10": 0.0}, {"member": "2, (*Si)SiF₃, bond to *Si (a back bond)", "note": "No saddle was found. Its own record lists a doubt. Earlier steps left its group in a pit, and the value includes the relief of any strain there.", "r²SCAN+rVV10": 0.58, "HSE06-D3(BJ)": 0.49, "rev-vdW-DF2": 0.42, "RPBE": 0.0}]}, {"quantity": "the reaction energy, in eV", "methods_and_checks": [{"for": ["0, (*Ge)(*GeF)(*Si)SiF, bond to *Ge (a back bond)", "0, (*Ge)(*GeF)(*Si)SiF, bond to *GeF (a dimer bond)", "1, (*Ge)(*Si)SiF₂, bond to *Ge (a back bond)", "1, (*Ge)(*Si)SiF₂, bond to *Si (a back bond)"], "about": "Plane-wave PAW DFT on slabs in the DFT code, with no zero-point terms. A learned potential proposed the structures, r²SCAN+rVV10 converged them, and any other method is a single point on those. For five abstractions of H from silanes and germane by H or Br atoms in the gas, whose measured activation energies are 0.03 to 0.22 eV, r²SCAN+rVV10 and HSE06-D3(BJ) gave no barrier, and CCSD(T) on r²SCAN+rVV10's paths was 67% too low, so all missed our mark. The highest step of one atom's removal didn't predict the measured activation energies of eight whole etches of Si and SiO₂, and missed our mark. Three of those, all by halogens or their atoms, had a stage for which no path to a stable product was found, and the other five were off by 0.8 eV on average (about 80%). RPBE has no dispersion term, so can put a state that dispersion binds, as it does a large adsorbed molecule, far too high. The methods' agreement is therefore also counted without it. A value “on a cluster” is a hybrid's on the slab, corrected to the named method on a cluster that is cut from it, and so isn't independent of that hybrid's."}, {"for": ["0, (*Ge)(*GeF)(*Si)SiF, bond to *Si (a back bond)", "2, (*Si)SiF₃, bond to *Si (a back bond)"], "about": "Plane-wave PAW DFT on slabs in the DFT code, with no zero-point terms. A learned potential proposed the structures, r²SCAN+rVV10 converged them, and any other method is a single point on those. For five abstractions of H from silanes and germane by H or Br atoms in the gas, whose measured activation energies are 0.03 to 0.22 eV, r²SCAN+rVV10 and HSE06-D3(BJ) gave no barrier, and CCSD(T) on r²SCAN+rVV10's paths was 67% too low, so all missed our mark. The highest step of one atom's removal didn't predict the measured activation energies of eight whole etches of Si and SiO₂, and missed our mark. Three of those, all by halogens or their atoms, had a stage for which no path to a stable product was found, and the other five were off by 0.8 eV on average (about 80%). RPBE has no dispersion term, so can put a state that dispersion binds, as it does a large adsorbed molecule, far too high. The methods' agreement is therefore also counted without it."}], "members": [{"member": "0, (*Ge)(*GeF)(*Si)SiF, bond to *Ge (a back bond)", "note": "Its own record lists a doubt.", "r²SCAN+rVV10": -3.85, "HSE06-D3(BJ)": -3.56, "rev-vdW-DF2": -4.03, "RPBE": -3.49, "ωB97M-V on a cluster": -3.74}, {"member": "0, (*Ge)(*GeF)(*Si)SiF, bond to *GeF (a dimer bond)", "note": "Its own record lists a doubt.", "r²SCAN+rVV10": -4.57, "HSE06-D3(BJ)": -4.27, "rev-vdW-DF2": -4.7, "RPBE": -4.01, "ωB97M-V on a cluster": -4.5}, {"member": "0, (*Ge)(*GeF)(*Si)SiF, bond to *Si (a back bond)", "note": "Its own record lists a doubt. One of its states has partly filled levels, and so no true spin state. It's to the lowest product found. The path's own is -3.73 eV in r²SCAN+rVV10. r²SCAN+rVV10 chose that product, and in rev-vdW-DF2 and RPBE the record's other one is lower.", "r²SCAN+rVV10": -3.79, "HSE06-D3(BJ)": -3.53, "rev-vdW-DF2": -3.9, "RPBE": -3.42}, {"member": "1, (*Ge)(*Si)SiF₂, bond to *Ge (a back bond)", "note": "Its own record lists a doubt. A search for the etchant's first reaction there has a record of its own.", "r²SCAN+rVV10": -4.13, "CCSD(T) on a cluster": -3.96, "HSE06-D3(BJ)": -3.84, "rev-vdW-DF2": -4.22, "RPBE": -3.74, "ωB97M-V on a cluster": -4.02}, {"member": "1, (*Ge)(*Si)SiF₂, bond to *Si (a back bond)", "note": "Its own record lists a doubt.", "r²SCAN+rVV10": -4.03, "CCSD(T) on a cluster": -3.93, "HSE06-D3(BJ)": -3.8, "rev-vdW-DF2": -4.09, "RPBE": -3.65, "ωB97M-V on a cluster": -3.92}, {"member": "2, (*Si)SiF₃, bond to *Si (a back bond)", "note": "Its own record lists a doubt. Earlier steps left its group in a pit, and the value includes the relief of any strain there.", "r²SCAN+rVV10": -4.12, "HSE06-D3(BJ)": -4.06, "rev-vdW-DF2": -4.39, "RPBE": -4.93}], "agreement": {"margin": 0.03, "all methods but RPBE and ωB97M-V on a cluster and CCSD(T) on a cluster": {"on_each_member's_sign": {"agree": 6, "disagree": 0}, "on_each_pair's_order": {"agree": 13, "disagree": 0, "too_close_to_tell": 2}}, "all methods": {"on_each_member's_sign": {"agree": 6, "disagree": 0}, "on_each_pair's_order": {"agree": 11, "disagree": 1, "too_close_to_tell": 3}}, "HSE06-D3(BJ) against r²SCAN+rVV10": {"on_each_member's_sign": {"agree": 6, "disagree": 0}, "on_each_pair's_order": {"agree": 13, "disagree": 0, "too_close_to_tell": 2}, "mean_difference": 0.238, "mean_absolute_difference_as_percent_of_the_mean_size": 5.8, "mean_absolute_difference_in_changes_between_members_as_percent_of_their_mean_size": 29.2}, "rev-vdW-DF2 against r²SCAN+rVV10": {"on_each_member's_sign": {"agree": 6, "disagree": 0}, "on_each_pair's_order": {"agree": 14, "disagree": 0, "too_close_to_tell": 1}, "mean_difference": -0.14, "mean_absolute_difference_as_percent_of_the_mean_size": 3.4, "mean_absolute_difference_in_changes_between_members_as_percent_of_their_mean_size": 27.7}, "RPBE against r²SCAN+rVV10": {"on_each_member's_sign": {"agree": 6, "disagree": 0}, "on_each_pair's_order": {"agree": 13, "disagree": 1, "too_close_to_tell": 1}, "mean_difference": 0.208, "mean_absolute_difference_as_percent_of_the_mean_size": 11.7, "mean_absolute_difference_in_changes_between_members_as_percent_of_their_mean_size": 143.9}, "ωB97M-V on a cluster against r²SCAN+rVV10": {"on_each_member's_sign": {"agree": 4, "disagree": 0}, "on_each_pair's_order": {"agree": 6, "disagree": 0}, "mean_difference": 0.1, "mean_absolute_difference_as_percent_of_the_mean_size": 2.4, "mean_absolute_difference_in_changes_between_members_as_percent_of_their_mean_size": 5.3}, "CCSD(T) on a cluster against r²SCAN+rVV10": {"on_each_member's_sign": {"agree": 2, "disagree": 0}, "on_each_pair's_order": {"agree": 0, "disagree": 0, "too_close_to_tell": 1}, "mean_difference": 0.135, "mean_absolute_difference_as_percent_of_the_mean_size": 3.3, "mean_absolute_difference_in_changes_between_members_as_percent_of_their_mean_size": 70.0}}}]}